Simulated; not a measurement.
{"subject": "Diffusion of one Nb adatom on bare GaAs(110)", "series": ["Adatoms on bare GaAs(110), in which the adatom changes", "Nb adatoms on bare faces of compounds and semiconductors, in which the substrate changes"], "substrate": "The cell has Ga₃₀As₃₀ and one adatom, in 11.98 × 11.30 Å at 90°, and is 24.0 Å high. The slab was cut from the bulk crystal, with 5 atomic layers and a bare, relaxed back. The lowest 2 are held. Its lattice constants are r²SCAN+rVV10's. The clean slab was relaxed in each semilocal method, also from one random shake, which found nothing lower by over 0.02 eV.", "method": {"r²SCAN+rVV10": "Plane-wave PAW in the DFT code, with a cutoff of 450 eV (the middle of a smooth one), 2 × 2 k-points shifted off Γ, Gaussian smearing of 0.01 eV extrapolated to zero, and a dipole correction. Spin is collinear, with a free moment. Each site and saddle is converged to 0.03 eV/Å on DFT's own forces, and each saddle's DFT curvature along its path is negative or nearly zero, unless a doubt says otherwise. Forces had an SCF tolerance of 1e-6 eV an atom, which is looser than the default. Each energy had the default, and the program's search for lower electronic states.", "rev-vdW-DF2": "Converged in the same way in the same cell, with a cutoff of 420 eV. r²SCAN+rVV10's points didn't give its barriers, so it had a search of its own, from those paths.", "PBEsol": "Converged in the same way in the same cell, with a cutoff of 420 eV. r²SCAN+rVV10's points didn't give its barriers, so it had a search of its own, from those paths.", "HSE06+D3(BJ)": "Single points on r²SCAN+rVV10's structures, at 420 eV, with the search for lower electronic states. D3 has its published weights, under which its coefficients can jump along a path, so the barriers are HSE06's without it. Only each route's highest saddle was repeated.", "search": "The learned potential PET-MAD-S v1.6.0 and then PET-OMat-S v1.0.0, corrected to this case's 136 r²SCAN+rVV10 points, proposed the structures. From 16 unlike places it found 6 sites and traced 10 paths between sites. Exchange with the surface's atoms isn't covered. Every energy here is DFT's, but which sites a saddle joins, and the stability of each point in other directions, rest on that corrected potential. Its last rounds also let routes stop at minima beneath the surface that lie above the lowest site, and those then count among its sites.", "left_out": "The energies have no zero-point or thermal part, and no spin–orbit coupling. The cell is neutral, and the surface has no defects but those named."}, "known_errors": ["Against 87 measured barriers on flat faces, mostly of metals, r²SCAN+rVV10's median error is 26% (0.08 eV), more often too high than too low, which misses our mark of 20%. Between cases that share an adatom or a substrate and differ by over 0.1 eV, it has the right order in 169 of 186 pairs, with a mean error of 47% of the mean difference. The measurements have errors too, and those of different laboratories sometimes differ severalfold. Only 9 of them aren't on metals (Ge(001), Si(001), TiO2(110), graphene), and there the median error is 31% (0.09 eV), or 26% in PBEsol.", "Against 26 measured adsorption energies of metal atoms, nearly all on metals, r²SCAN+rVV10's median error is 26% (0.53 eV; always guessing the measured median gives 15%), and it binds too strongly in 21. That misses our mark of 10%.", "A harder search from other starts, begun on another potential, was made for 19 random cases of this sort (4 slower ones, on the less symmetric faces above all, had not ended, and may do worse). It changed 1 of 18 barriers by over 0.03 eV (+0.12 eV), and 3 more had a value in only one of the searches. Rearranged structures are only met by chance, and it met one over 0.1 eV below the usual search's lowest in 4 of those cases. In one its lowest site was 0.1 eV (3%) lower.", "Thicker or wider slabs of this sort weren't tried with an adatom."], "meanings": "An adsorption energy is from the clean slab and the free atom, and is negative where the atom binds. A barrier for hopping is the highest saddle on the lowest route that was found from the adatom's lowest site to a copy of it, less that site's energy. A structure counts as rearranged, and not as a site, if an atom of the slab has left its place, or if the adatom lies over 2 Å below where it would touch the slab from above (by covalent radii).", "doubts": ["Some of these results are doubtful; see the notes after them."], "energies_eV": {"barrier for hopping, in the easiest direction": {"r²SCAN+rVV10": 1.009, "rev-vdW-DF2": 0.912, "PBEsol": 1.035, "HSE06": 1.039}, "barrier for hopping, in any other direction": {"r²SCAN+rVV10": 1.38, "HSE06": 1.414}, "adsorption energy": {"r²SCAN+rVV10": -4.27, "rev-vdW-DF2": -4.683, "PBEsol": -5.174, "HSE06+D3(BJ)": -4.434}}, "not_found": ["rev-vdW-DF2 has no barrier for hopping in any other direction, as it didn't converge on a saddle at the top of the path.", "PBEsol has no barrier for hopping in any other direction, as it didn't converge on a saddle at the top of the path."], "agreement_between_methods": ["The barrier for hopping spans 0.127 eV among these 4 methods, or 13% of their mean size.", "The adsorption energy spans 0.904 eV among these 4 methods, or 19% of their mean size.", "They agree on the sign of each energy that more than one of them gives."], "routes_in_r²SCAN+rVV10": {"barrier for hopping, in the easiest direction": "The route runs along the [1-10] chains. On the corrected potential the route has 5 moves, of 1.4, 1.7, 0.7, 1.7 and 1.4 Å, and advances by (-4.0, 0.0) Å. It stops at a minimum beneath the surface. ", "barrier for hopping, in any other direction": "The route runs across the [1-10] chains. On the corrected potential the route has 3 moves, of 1.4, 4.0 and 0.4 Å, and advances by (0.0, -5.6) Å. It stops at a minimum beneath the surface. "}, "sites_and_saddles_in_r²SCAN+rVV10": {"lowest site": {"nearest_neighbours_A": "1 Ga at 2.55, 1 As at 2.69, 1 Ga at 2.73, 1 As at 2.76, 1 As at 2.79, 1 Ga at 2.82, 1 As at 2.90", "height_over_the_clean_slab's_outermost_atom_A": -0.26, "most_displaced_atom_of_the_slab": "Ga, by 1.00 Å, with its neighbours 1 As at 2.43, 1 Nb at 2.55 Å", "adatom's_Bader_charge_e": 0.97, "adatom's_Hirshfeld_moment_muB": 2.01, "cell's_moment_muB": 3.0, "highest_filled_and_lowest_empty_level_at_the_sampled_k_points_from_the_vacuum_eV": {"r²SCAN+rVV10": [-4.69, -3.88], "HSE06+D3(BJ)": [-4.89, -3.66]}, "atoms_around_the_adatom_A": "Nb 0.00 0.00 0.00; Ga 2.18 1.26 0.42; As 1.81 -0.10 -1.99; Ga -0.10 -1.68 -2.15; As -0.14 -2.76 0.16; As -0.09 2.78 0.25; Ga -2.17 1.75 -0.35; As -2.12 -0.15 -1.96"}, "saddle of the hop in the easiest direction": {"energy_over_the_lowest_site_eV": 1.009, "nearest_neighbours_A": "1 As at 2.36, 1 Ga at 2.53, 1 Ga at 2.59", "height_over_the_clean_slab's_outermost_atom_A": 0.12, "most_displaced_atom_of_the_slab": "As, by 1.78 Å, with its neighbours 1 Nb at 2.36 Å", "adatom's_Bader_charge_e": 0.83, "adatom's_Hirshfeld_moment_muB": 0.92, "cell's_moment_muB": 1.0, "highest_filled_and_lowest_empty_level_at_the_sampled_k_points_from_the_vacuum_eV": {"r²SCAN+rVV10": [-5.14, -4.24], "HSE06+D3(BJ)": [-5.3, -3.94]}, "adatom's_rough_share_of_the_motion_along_the_path": 0.58, "atoms_around_the_adatom_A": "Nb 0.00 0.00 0.00; As 0.56 -2.04 1.06; Ga -1.47 -1.86 -0.87; Ga 0.81 0.26 -2.45; Ga 2.30 -1.57 -0.73; As -1.28 1.76 -2.21; As -3.50 -0.73 -0.08; As 2.63 1.94 -2.42; Ga -3.40 0.46 -2.22; Ga -1.37 3.76 -0.82"}, "saddle of the hop in another direction": {"energy_over_the_lowest_site_eV": 1.38, "nearest_neighbours_A": "1 As at 2.47, 1 Ga at 2.61, 1 Ga at 2.71, 1 As at 2.80, 1 As at 2.83", "height_over_the_clean_slab's_outermost_atom_A": -0.66, "most_displaced_atom_of_the_slab": "As, by 1.66 Å, with its neighbours 1 Nb at 2.47 Å", "adatom's_Bader_charge_e": 0.95, "adatom's_Hirshfeld_moment_muB": 1.89, "cell's_moment_muB": 3.0, "highest_filled_and_lowest_empty_level_at_the_sampled_k_points_from_the_vacuum_eV": {"r²SCAN+rVV10": [-4.99, -4.35], "HSE06+D3(BJ)": [-5.2, -4.1]}, "adatom's_rough_share_of_the_motion_along_the_path": 0.82, "atoms_around_the_adatom_A": "Nb 0.00 0.00 0.00; As 1.04 -1.33 1.80; Ga 1.81 0.96 -1.61; Ga -1.08 -2.37 0.77; As -2.67 -0.29 0.77; As -0.44 2.36 -1.49; Ga 2.83 -1.08 0.01; Ga -2.53 0.95 -1.47; As -0.63 -3.20 -1.54; As 1.44 -0.36 -3.64; Ga -0.59 -1.77 -3.54"}, "other site 1": {"energy_over_the_lowest_site_eV": 0.007, "nearest_neighbours_A": "1 As at 2.43, 1 Ga at 2.56, 1 Ga at 2.57, 2 As at 2.78, 1 Ga at 2.88", "height_over_the_clean_slab's_outermost_atom_A": -0.3, "most_displaced_atom_of_the_slab": "Ga, by 0.99 Å, with its neighbours 1 As at 2.41, 1 Nb at 2.56 Å", "adatom's_Bader_charge_e": 1.13, "adatom's_Hirshfeld_moment_muB": 0.98, "cell's_moment_muB": 1.0, "highest_filled_and_lowest_empty_level_at_the_sampled_k_points_from_the_vacuum_eV": {"r²SCAN+rVV10": [-4.98, -4.18]}, "atoms_around_the_adatom_A": "Nb 0.00 0.00 0.00; As 0.00 2.42 0.18; Ga -2.37 0.89 0.42; Ga 2.37 0.89 0.42; As -1.94 -0.41 -1.94; As 1.95 -0.41 -1.94; Ga 0.01 -1.97 -2.10; As 0.00 -3.00 0.19"}, "other site 2": {"energy_over_the_lowest_site_eV": 0.771, "nearest_neighbours_A": "1 As at 2.49, 2 As at 2.56, 1 Ga at 2.62, 2 Ga at 2.93", "height_over_the_clean_slab's_outermost_atom_A": -0.17, "most_displaced_atom_of_the_slab": "Ga, by 0.72 Å", "adatom's_Bader_charge_e": 0.98, "adatom's_Hirshfeld_moment_muB": 1.55, "cell's_moment_muB": 3.0, "highest_filled_and_lowest_empty_level_at_the_sampled_k_points_from_the_vacuum_eV": {"r²SCAN+rVV10": [-4.52, -4.09]}, "atoms_around_the_adatom_A": "Nb 0.00 0.00 0.00; As 0.00 1.06 -2.25; As -1.95 -1.64 0.17; As 1.95 -1.64 0.17; Ga 0.00 2.61 0.15; Ga 2.02 -0.38 -2.09; Ga -2.02 -0.38 -2.09; Ga 0.00 -3.19 -0.09"}}, "in_the_other_searches": {"rev-vdW-DF2": {"lowest site": {"nearest_neighbours_A": "2 Ga at 2.61, 1 As at 2.63, 1 Ga at 2.74, 2 As at 2.79, 1 As at 3.06", "size_of_the_adatom's_moment_muB": 0.75}, "saddle of the easiest hop": {"nearest_neighbours_A": "1 Ga at 2.43, 1 As at 2.46, 1 Ga at 2.59, 1 As at 2.72", "size_of_the_adatom's_moment_muB": 0.34}}, "PBEsol": {"lowest site": {"nearest_neighbours_A": "1 As at 2.43, 2 Ga at 2.57, 2 As at 2.73, 1 Ga at 2.83", "size_of_the_adatom's_moment_muB": 0.81}, "saddle of the easiest hop": {"nearest_neighbours_A": "1 As at 2.36, 1 Ga at 2.51, 1 Ga at 2.57, 1 Ga at 2.85", "size_of_the_adatom's_moment_muB": 0.78}}}, "clean_surface": {"band_edges_on_a_Γ_centred_2x2_mesh_from_the_vacuum_eV": {"r²SCAN+rVV10": [-5.17, -4.16], "HSE06+D3(BJ)": [-5.33, -4.0]}, "the_same_at_the_k_points_of_the_adatom's_runs,_which_can_miss_the_edges": {"r²SCAN+rVV10": [-5.54, -3.85], "HSE06+D3(BJ)": [-5.7, -3.67]}}, "free_atom": {"moment_muB": {"r²SCAN+rVV10": 5.0, "rev-vdW-DF2": 5.0, "PBEsol": 5.0, "HSE06+D3(BJ)": 5.0}, "has_fractional_occupations_in": ["rev-vdW-DF2", "PBEsol"]}, "notes_on_the_results": {"doubts": ["The search met a structure in which the atom has gone beneath the surface, or displaced or reacted with its atoms, and which is 0.53 eV lower in rev-vdW-DF2 and 0.41 eV lower in PBEsol. So any barriers are those of a metastable adatom, and the barrier to that structure, which wasn't calculated, may be lower.", "In rev-vdW-DF2 and PBEsol a path between sites that is lower than the hop leads down into a rearranged structure, on the corrected potential. It wasn't counted as a hop, so the atom may well sink or react before it hops, and no rates are given.", "At the lowest site the atom lies within the top layers, with six or more of their atoms around it, so it is no ordinary adatom.", "In r²SCAN+rVV10 and HSE06+D3(BJ) the spin differs between a site and its saddle. The barrier assumes that it changes freely, and a crossing of the two states elsewhere on the path could lie higher.", "The methods give the adatom unlike spins at its lowest site, with 2.0 μB in r²SCAN+rVV10, 0.8 μB in rev-vdW-DF2, 0.8 μB in PBEsol and 2.1 μB in HSE06+D3(BJ)."]}, "run_times": ["r²SCAN+rVV10 relaxation of a clean slab (60 atoms): 88 s on 16 vCPUs (AMD EPYC).", "search for sites and paths on the learned potential PET-MAD-S v1.6.0 (61 atoms): 211 s on 8 vCPUs (Intel Xeon).", "r²SCAN+rVV10 single points that steer the search in the DFT code, 24 runs (61 atoms): 14 to 35 s each on one H100.", "search for sites and paths on the learned potential PET-OMat-S v1.0.0, corrected to the DFT points so far, 12 runs (61 atoms): 170 to 7,928 s each on 8 vCPUs (AMD EPYC, Intel Xeon).", "r²SCAN+rVV10 points that settle a minimum, and its search for lower states, in the DFT code, 7 runs (61 atoms): 38 to 90 s each on one H100.", "r²SCAN+rVV10 points that settle a saddle, and its search for lower states, in the DFT code, 8 runs (61 atoms): 38 to 162 s each on one H100.", "search for sites and paths on the learned potential PET-OMat-S v1.0.0, corrected to the DFT points so far, 23 runs (61 atoms): 505 to 4,117 s each on 16 vCPUs (AMD EPYC, Intel Xeon).", "r²SCAN+rVV10 single point of a clean slab, with the search for lower states, in the DFT code (60 atoms): 107 s on 16 vCPUs (AMD EPYC).", "r²SCAN+rVV10 states of a free atom in the DFT code (1 atoms): 89 s on 8 vCPUs (AMD EPYC).", "r²SCAN+rVV10 single point of a clean slab, for its band edges, in the DFT code (60 atoms): 7 s on one H200.", "r²SCAN+rVV10 single points for the adatom's vibrations in the DFT code, 3 runs (61 atoms): 23 to 26 s each on one H100.", "rev-vdW-DF2 relaxation of a clean slab, 2 runs (60 atoms): 38 to 86 s each on 16 vCPUs (AMD EPYC, Intel Xeon).", "rev-vdW-DF2 single point of a clean slab, with the search for lower states, in the DFT code (60 atoms): 60 s on 16 vCPUs (AMD EPYC).", "rev-vdW-DF2 states of a free atom in the DFT code (1 atoms): 267 s on 8 vCPUs (AMD EPYC).", "rev-vdW-DF2 points that settle a minimum, and its search for lower states, in the DFT code, 8 runs (61 atoms): 30 to 71 s each on one H100.", "rev-vdW-DF2 points that settle a saddle, and its search for lower states, in the DFT code, 18 runs (61 atoms): 30 to 72 s each on one H100.", "rev-vdW-DF2 single points that steer the search in the DFT code, 32 runs (61 atoms): 11 to 27 s each on one H100.", "PBEsol relaxation of a clean slab, 2 runs (60 atoms): 19 to 67 s each on 16 vCPUs (AMD EPYC, Intel Xeon).", "PBEsol single point of a clean slab, with the search for lower states, in the DFT code (60 atoms): 86 s on 16 vCPUs (Intel Xeon).", "PBEsol states of a free atom in the DFT code (1 atoms): 28 s on 8 vCPUs (AMD EPYC).", "PBEsol points that settle a minimum, and its search for lower states, in the DFT code, 7 runs (61 atoms): 27 to 48 s each on one H100.", "PBEsol points that settle a saddle, and its search for lower states, in the DFT code, 21 runs (61 atoms): 31 to 134 s each on one H100.", "PBEsol single points that steer the search in the DFT code, 52 runs (61 atoms): 10 to 38 s each on one H100.", "HSE06+D3(BJ) single point of a clean slab, with the search for lower states, in the DFT code (60 atoms): 33 s on one H200.", "HSE06+D3(BJ) states of a free atom in the DFT code (1 atoms): 329 s on 8 vCPUs (AMD EPYC 9755).", "HSE06+D3(BJ) single point of a clean slab, for its band edges, in the DFT code (60 atoms): 12 s on one H200.", "HSE06+D3(BJ) single points, with the search for lower states, in the DFT code (61 atoms): 119 s on one H100."]}